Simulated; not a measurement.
{"formula": "Sc2MnSi", "space_group": "Amm2", "property": "magnetic moments under pressure", "method": {"name": "r²SCAN, from cells of slightly less and more volume with the shape and atoms relaxed, at 0 K", "program": "dft", "known_error": "In our tests of r²SCAN on three strongly magnetic metals, the net moment's fall with pressure was within 12% of the measured one in two of them, but three times too small in YFe₂, and in 29 crystals whose d ln m/d ln V was 1 or more, another meta-GGA found no magnetic order in half, and typically differed by a factor of two in the rest."}, "notes": ["The remaining notes are on the crystal's structure and ground state.", "r²SCAN can give a metal moments that are too large, or that the real one lacks, and can choose the wrong order."], "caution": "The crystal's structure or ground state is in some doubt; see the notes after the results.", "values": {"log_moment_slope_with_log_volume": 0.34, "hydrostatic_bulk_modulus_GPa": 69.2}, "structure": {"cell": {"a": 4.128, "b": 3.477, "c": 10.485}, "sites": [["Sc", "2a", 0, 0, 0], ["Sc", "2b", 0.5, 0, 0.2982], ["Mn", "2a", 0, 0, 0.7159], ["Si", "2b", 0.5, 0, 0.5795]], "relaxed_in": "r²SCAN", "starting_structure": "a guess, made by putting other elements into a known structure and scaling its cell"}, "ground_state": {"method": "r²SCAN", "program": "dft", "energy_above_hull_meV_per_atom": 96, "magnetic_order": "ferromagnetic"}, "notes_on_the_results": {"notes": ["With 2% less and more volume (steps of 0.02 in ln V), and the shape and atoms relaxed, in the same magnetic order, the pressure changes by +1.41 and −1.36 GPa, which is a bulk modulus of 69.2 GPa. Each 1% of volume changes a by −0.03%, b by 0.88% and c by 0.16%.", "The integral of the spin density's size, which is 1.24 μB per atom, changes by −0.66% when squeezed and by +0.71% when stretched, so d ln m/d ln V is 0.34. The net moment changes by −0.049 and +0.058 μB per formula unit.", "The remaining notes are on the crystal's structure and ground state.", "The crystal's relaxation moved far from the starting structure."]}, "run_times": {"this_property": ["r²SCAN relaxation in a fixed cell, 8 runs (4 atoms, 3,000 k-points, spin-polarised): from 32 s (1 step) to 88 s (4 steps) on 16 vCPUs (Intel Xeon), summing to 6.6 min."]}}